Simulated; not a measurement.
{"formula": "Na4Pm3PuS8", "space_group": "R-3m", "property": "magnetic ground state among collinear orders", "method": {"name": "r²SCAN", "program": "our DFT code", "known_error": "On compounds of Ce, Yb and the actinides in our tests, it told rightly whether a magnet has a net moment or is an antiferromagnet in 29 of 41, and gave moments to 30 of 43 that have no magnetic order."}, "notes": ["The moments are spins alone, and a site's is that within a sphere whose radius is about 0.4 of its atom's shortest bond.", "The values with spin–orbit coupling rest on a further run, with no atom moved and the spins started along c. All the others leave it out. That run, and the one without it on the same k-points, are VASP's in r²SCAN, since our DFT code can't add it with our PAW files that hold 4f electrons in the core. VASP's hold them there too. A small change in an actinide's spin doesn't show that the coupling matters little.", "Pm is calculated as trivalent, with its 4f electrons held in the core, so their moment and levels are left out. Its PAW file is pslibrary's, regenerated with an added f projector that was set by agreement with VASP.", "A partly filled 5f shell has several states in r²SCAN, and a calculation can end in one that is up to 0.1 eV per atom above the lowest, with another gap and another ranking of the magnetic orders.", "The moments on plutonium are the spins alone, without the orbital moment, which opposes the spin and is usually as large or larger. The real moments on plutonium, and their order, may be quite different, or they may vanish. With five 5f electrons plutonium's real moment is about 1 μB at most, and with six it is zero, so a larger spin here doesn't mean a larger real moment.", "r²SCAN puts the filled 5f levels of plutonium too high and the empty ones too low, so the real gap may be much wider than r²SCAN's.", "With spin–orbit coupling a gap in r²SCAN is usually too narrow, so it needn't be nearer the real one than the gap without.", "The ground state's values with spin–orbit coupling are our DFT code's without it, plus the changes that VASP finds in r²SCAN, since our DFT code can't add it with our PAW files that hold 4f electrons in the core."], "caution": "Some of these results are doubtful; see the notes after them.", "values": {"magnetic_order_without_4f_moments": "ferromagnetic", "kind_of_order_is_decided_in_this_method": false, "net_moment_without_4f_moments_μB_per_formula_unit": 5.0, "magnetisation_without_4f_moments_T": 0.15, "site_moments_without_4f_moments_μB": {"Pu": 4.73}, "with_spin_orbit": {"sizes_of_spin_moments_without_4f_moments_μB": {"Pu": 4.56}, "net_spin_moment_without_4f_moments_μB_per_formula_unit": 4.85}, "without_it_on_the_same_k_points": {"sizes_of_spin_moments_without_4f_moments_μB": {"Pu": 4.71}, "net_spin_moment_without_4f_moments_μB_per_formula_unit": 5.0}, "list_of_orders_from_another_structure_or_filling": [{"order": "spins opposed in all of the Pu–Pu pairs at 8.14 Å", "energy_meV_per_magnetic_atom": 0.0}, {"order": "parallel spins", "energy_meV_per_magnetic_atom": 0}, {"order": "spins opposed in 1/3 of the Pu–Pu pairs at 8.14 Å", "energy_meV_per_magnetic_atom": 1.2}]}, "structure": {"cell": {"a": 8.184, "c": 19.879}, "sites": [["Na", "3a", 0, 0, 0], ["Na", "9e", 0.5, 0, 0], ["Pm", "9d", 0.5, 0, 0.5], ["Pu", "3b", 0, 0, 0.5], ["S", "6c", 0, 0, 0.2449], ["S", "18h", 0.1661, 0.8339, 0.5776]], "relaxed_in": "r²SCAN", "starting_structure": "a calculated one from the Alexandria database"}, "ground_state": {"method": "r²SCAN", "program": "our DFT code", "energy_above_hull_meV_per_atom": 0}, "notes_on_the_results": {"notes": ["By their coarse meshes of k-points, the list's energies can be several meV off.", "The runs in the list of orders had another structure, spin state or filling of the orbitals than the ground state, so their energies don't measure the coupling of its spins.", "The magnetic order is undecided, since the lowest states are too close to rank with confidence. One of them has opposed spins and no net moment, and the values are for another. The spins lie 8.1 Å or more apart and hardly couple, so they would be paramagnetic at all but the lowest temperatures.", "No state is clearly lower than this one, of those found from nine collinear starts. The list's distances and energies, per Pu, are from rougher runs with fewer k-points, on one structure close to the final one. With the two compared states relaxed and with the full k-points, the best other state (spins opposed in 1/3 of the pairs at 8.14 Å) lies 0.1 meV per Pu lower. That is so slight that parallel spins are shown by convention.", "Parallel spins gain 241 meV per Pu on leaving the crystal's symmetry, under which the electrons share a degenerate level's orbitals equally. That comes from filling some of those orbitals rather than others, together with the distortion, and mostly from the filling if the atoms hardly move.", "Spin–orbit coupling, which the search of orders leaves out, splits an f shell's levels by itself, so the real crystal may gain nothing by distorting.", "The ground state's band edges weren't searched for again with spin–orbit coupling, so its gap with that may be too wide."]}}